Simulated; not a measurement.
{"formula": "SrMoF5", "space_group": "C2/c", "property": "relaxed structure and formation energy", "method": {"name": "r²SCAN+U (U = 2.7 eV on Mo)", "program": "dft", "known_error": "On oxides and halides with a U in our tests, it missed measured formation enthalpies by 0.03 eV per atom and volumes by 1% on average. Its competing phases and elements may have used any of our builds. Put on one zero, their energies agreed within 0.13 meV per atom in nine of ten, but about one magnetic run in fifty ended in another state."}, "notes": ["The hull is built from a list of measured and predicted phases of these elements, in the same method. Most of those were relaxed by a learned potential and then loosely by DFT, which in a few left the potential's cell as it was.", "The energies of the metals with a U, and of O₂, F₂ and Cl₂, each have a shift that is fitted to measured formation enthalpies.", "In our tests on fluorides of Cr and Co, the method favoured the metal's higher valence by about 0.2 eV per metal atom, which bears on the energy above the hull.", "A label such as F1 counts that element's sites, in the structure's order.", "The formation energy is relative to fcc Sr (ferromagnetic in r²SCAN, unlike the real metal; the moments lower that metal by about 8 meV per Sr atom), Mo's fitted energy and F₂'s fitted energy.", "The gap in r²SCAN+U may be too narrow, but a U on Mo or W can also open a gap in a crystal that is really a metal.", "r²SCAN+U can choose the wrong magnetic order, or give one to a crystal that really has none."], "caution": "Some of these results are doubtful; see the notes after them.", "values": {"formation_energy_eV_per_atom": -3.395, "energy_above_hull_meV_per_atom": 25, "band_gap_eV": 4.09, "gap_is_direct": true, "least_direct_gap_eV": 4.09, "density_g_per_cm3": 3.76, "volume_Å3_per_atom": 17.56, "magnetic_order": "antiferromagnetic", "kind_of_order_is_decided_in_this_method": true, "net_moment_μB_per_formula_unit": 0.0, "dimensions_of_bonding": 3, "is_polar": false, "nearest_neighbours_Å": {"Mo–F": 2.03, "Sr–F": 2.36}, "neighbours": {"Sr": "7 F at 2.36 to 2.60 Å [distorted SrF₇ pentagonal bipyramid]", "Mo": "6 F (2 at 2.03, 2 at 2.07 and 2 at 2.10 Å) [MoF₆ octahedron, angles 81 to 99°]", "F1": "2 Mo at 2.10 Å (147° apart) and 1 Sr at 2.60 Å", "F2": "1 Mo at 2.07 Å and 2 Sr at 2.46 and 2.54 Å", "F3": "1 Mo at 2.03 Å and 1 Sr at 2.36 Å"}, "shortest_distances_of_other_pairs_Å": {"Sr–Mo": 3.77}, "lowest_mixture_of_other_formulas": [{"formula": "MoF3", "space_group": "R-3c", "share_of_atoms": 0.571, "formation_energy_eV_per_atom": -2.795, "structure_is_from": "the Materials Project"}, {"formula": "SrF2", "space_group": "Fm-3m", "share_of_atoms": 0.429, "formation_energy_eV_per_atom": -4.254, "structure_is_from": "the Materials Project"}], "energy_above_that_mixture_meV_per_atom": 25}, "structure": {"cell": {"a": 9.641, "b": 6.959, "c": 8.064, "beta": 114.65}, "sites": [["Sr", "4e", 0, 0.4585, 0.25], ["Mo", "4a", 0, 0, 0], ["F", "4e", 0, 0.0852, 0.25], ["F", "8f", 0.0093, 0.2951, 0.9726], ["F", "8f", 0.231, 0.0209, 0.6187]], "relaxed_in": "r²SCAN+U (U = 2.7 eV on Mo)", "before_relaxation": {"source": "a guess, made by putting other elements into a known structure and scaling its cell", "space_group": "C2/c", "cell": {"a": 9.866, "b": 7.09, "c": 8.253, "beta": 115.85}, "sites": [["Sr", "4e", 0, 0.4574, 0.25], ["Mo", "4a", 0, 0, 0], ["F", "4e", 0, 0.0721, 0.25], ["F", "8f", 0.0097, 0.2934, 0.9709], ["F", "8f", 0.2273, 0.023, 0.6174]]}}, "notes_on_the_results": {"notes": ["DFT reaches this structure both by itself and after a learned potential has taken the relaxation's first steps. No distortion of lower symmetry was looked for, except any that an order of spins or orbitals brings, so the crystal may be unstable against one.", "Through its 7 F, Sr shares edges with 2 Sr and 2 Mo, and corners with 4 Mo. Through its 6 F, Mo shares edges with 2 Sr, and corners with 4 Sr and 2 Mo (Mo–F–Mo 147°).", "Another structure of this formula, one built by analogy in space group P2_1/c, lies 3 meV per atom above the crystal, which counts as a tie, and its volume is about 2% smaller.", "In rougher runs, whose k-points may differ, another magnetic order lies only 2.3 meV per Mo above the one that is given, and has a gap in r²SCAN+U that is about 0.5 eV narrower.", "Occupations of the d shells' natural orbitals, out of 1 for each spin, with U = 2.7 eV on Mo: Mo, majority 0.98 × 3, 0.24, 0.20 and minority 0.21, 0.18, 0.10, 0.09, 0.07.", "The band gap is direct, at the zone-boundary point k = (1, 0, 0). The valence bands are as high at the zone-boundary point k = (1, 0, −0.5), to within 0.01 eV. Here k is in the reciprocal axes of the conventional cell."]}, "run_times": {"relaxation_and_ground_state": ["The learned potential PET-MAD, first guess at the structure, which DFT may not use (14 atoms): 15 s on 4 vCPUs (Intel Xeon).", "r²SCAN+U single point, 7 runs (14 atoms): from 9 s (45 k-points, light settings) to 20 s (4×4×4 k-mesh, spin-polarised, light settings) on 4 vCPUs (AMD EPYC), summing to 1.9 min.", "r²SCAN+U single point, 9 runs (spin-polarised): from 7 s (14 atoms, 45 k-points, light settings) to 22 s (14 atoms, 180 k-points) on 16 vCPUs (AMD EPYC), summing to 1.8 min.", "r²SCAN+U relaxation, 2 runs (14 atoms, spin-polarised): 10 s (30 k-points, 5 steps) and 21 s (45 k-points, 6 steps) on 16 vCPUs (AMD EPYC).", "r²SCAN+U single point with band energies, 2 runs (14 atoms, 180 k-points, spin-polarised): 28 s (bands at 52 k-points) and 36 s (bands at 180 k-points) on 16 vCPUs (AMD EPYC).", "Together these used 63 vCPU-minutes."]}}